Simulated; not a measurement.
{"formula": "CsTlMnCl4", "space_group": "P2_1/m", "property": "relaxed structure and formation energy", "method": {"name": "r²SCAN+U+rVV10 (U = 1.7 eV on Mn)", "program": "our DFT code", "known_error": "On oxides and halides with a U in our tests, it missed measured formation enthalpies by 0.03 eV per atom and volumes by 2% on average. Its competing phases and elements may have used any of our builds. Put on one zero, their energies agreed within 0.13 meV per atom in nine of ten, but about one magnetic run in fifty ended in another state."}, "notes": ["A learned potential took the relaxation's first steps, and DFT finished it. No distortion of lower symmetry was looked for, except any that an order of spins or orbitals brings, so the crystal may be unstable against one.", "The values with spin–orbit coupling rest on a further run, with no atom moved and the spins started along c. All the others leave it out. In our tests on six compounds, our DFT code and VASP differed by 0.01 eV per atom on average in the coupling's effect on the formation energy.", "The hull is built from a list of measured and predicted phases of these elements, in the same method. Most of those were relaxed by a learned potential and then loosely by DFT, which in a few left the potential's cell as it was.", "The energies of the metals with a U, and of O₂, F₂ and Cl₂, each have a shift that is fitted to measured formation enthalpies.", "A label such as Cl1 counts that element's sites, in the structure's order.", "The formation energy is relative to bcc Cs, hcp Tl, Mn's fitted energy and Cl₂'s fitted energy.", "Our list of phases has no other structure of this formula, so none was compared.", "In our tests on five chlorides and bromides, the gap in r²SCAN with a U was up to 1.5 eV too narrow.", "With spin–orbit coupling a gap in r²SCAN+U+rVV10 is usually too narrow, so it needn't be nearer the real one than the gap without.", "r²SCAN+U+rVV10 can choose the wrong magnetic order, or give one to a crystal that really has none."], "values": {"formation_energy_eV_per_atom": -1.692, "energy_above_hull_meV_per_atom": 54, "band_gap_eV": 3.84, "gap_is_direct": false, "least_direct_gap_eV": 4.09, "density_g_per_cm3": 4.14, "volume_Å3_per_atom": 30.59, "magnetic_order": "antiferromagnetic", "kind_of_order_is_decided_in_this_method": true, "net_moment_μB_per_formula_unit": 0.0, "formation_energy_with_spin_orbit_eV_per_atom": -1.666, "band_gap_with_spin_orbit_eV": 3.52, "dimensions_of_bonding": 3, "is_polar": false, "nearest_neighbours_Å": {"Mn–Cl": 2.33, "Tl–Cl": 3.14, "Cs–Cl": 3.37}, "neighbours": {"Cs": "10 Cl at 3.37 to 3.89 Å [1 more Cl at 4.51 Å]", "Tl": "7 Cl at 3.14 to 3.53 Å [2 more Cl at 3.80 Å]", "Mn": "4 Cl (1 at 2.33, 2 at 2.35 and 1 at 2.37 Å) [MnCl₄ tetrahedron, angles 107 to 115°]", "Cl1": "1 Mn at 2.37 Å, 2 Tl at 3.14 and 3.38 Å and 1 Cs at 3.37 Å", "Cl2": "1 Mn at 2.33 Å, 1 Tl at 3.31 Å and 3 Cs (1 at 3.49 and 2 at 3.64 Å)", "Cl3": "1 Mn at 2.35 Å, 2 Tl at 3.18 and 3.53 Å and 3 Cs (1 at 3.60, 1 at 3.79 and 1 at 3.89 Å)"}, "shortest_distances_of_other_pairs_Å": {"Tl–Mn": 3.57}, "lowest_mixture_of_other_formulas": [{"formula": "CsMnCl3", "space_group": "R-3m", "share_of_atoms": 0.714, "formation_energy_eV_per_atom": -1.982, "structure_is_from": "the Materials Project"}, {"formula": "TlCl", "space_group": "Pm-3m", "share_of_atoms": 0.286, "formation_energy_eV_per_atom": -1.158, "structure_is_from": "the Materials Project"}], "energy_above_that_mixture_meV_per_atom": 54}, "structure": {"cell": {"a": 6.428, "b": 7.179, "c": 10.125, "beta": 113.59}, "sites": [["Cs", "2e", 0.1493, 0.25, 0.4047], ["Tl", "2e", 0.3248, 0.25, 0.984], ["Mn", "2e", 0.6788, 0.25, 0.788], ["Cl", "2e", 0.8804, 0.25, 0.0423], ["Cl", "2e", 0.9081, 0.25, 0.6586], ["Cl", "4f", 0.556, 0.4858, 0.2715]], "relaxed_in": "r²SCAN+U+rVV10 (U = 1.7 eV on Mn)", "before_relaxation": {"source": "a calculated one from the Alexandria database", "space_group": "P2_1/m", "cell": {"a": 7.299, "b": 7.414, "c": 9.631, "beta": 109.33}, "sites": [["Cs", "2e", 0.2069, 0.25, 0.4262], ["Tl", "2e", 0.288, 0.25, 0.9595], ["Mn", "2e", 0.7178, 0.25, 0.8063], ["Cl", "2e", 0.9085, 0.25, 0.0562], ["Cl", "2e", 0.9149, 0.25, 0.6551], ["Cl", "4f", 0.4941, 0.5017, 0.2488]]}}, "notes_on_the_results": {"notes": ["The lowest orders that were compared lie within 1 meV per magnetic atom of each other, so in this method the crystal would order only below about 10 K, if at all, unless other pairs of spins couple more strongly.", "Through its 7 Cl, Tl shares a face with 1 Mn, edges with 2 Tl and 1 Mn, and corners with 2 Tl and 2 Mn. Through its 4 Cl, Mn shares a face with 1 Tl, an edge with 1 Tl, and corners with 2 Tl. That count leaves out Cs.", "Occupations of the d shells' natural orbitals, out of 1 for each spin, with U = 1.7 eV on Mn: Mn, majority 1.00 × 2, 0.99 × 3 and minority 0.08 × 2, 0.07, 0.04 × 2.", "The band gap is indirect, from Γ to a point near k = (0.5, 0.3, 0). The least direct gap lies at a point near k = (0.5, 0.2, 0). Here k is in the reciprocal axes of the conventional cell."]}, "run_times": {"relaxation_and_ground_state": ["The learned potential PET-OMat, first guess at the structure, which DFT may not use (14 atoms): 10 s on 4 vCPUs (Intel Xeon).", "Our DFT code, r²SCAN+U+rVV10 single point (14 atoms, 3×3×3 k-mesh, spin-polarised): 14 s on 4 vCPUs (AMD EPYC 9R45).", "Our DFT code, r²SCAN+U+rVV10 relaxation, 3 runs (14 atoms, spin-polarised): from 17 s (24 k-points, 5 steps) to 33 s (3×3×3 k-mesh, 10 steps) on 16 vCPUs (AMD EPYC), summing to 78 s.", "Our DFT code, r²SCAN+U+rVV10 relaxation (14 atoms, 90 k-points, spin-polarised, 2 steps): 4 s on one H100 GPU.", "Our DFT code, r²SCAN+U+rVV10 single point, 4 runs (14 atoms, 24 k-points, spin-polarised, light settings): 19 to 29 s each on 4 vCPUs (Intel Xeon), summing to 98 s.", "Our DFT code, r²SCAN+U+rVV10 single point, 15 runs (spin-polarised, light settings): from 7 s (28 atoms, 12 k-points) to 29 s (28 atoms, 36 k-points) on 16 vCPUs, summing to 4.0 min.", "Our DFT code, r²SCAN+U+rVV10 single point with band energies, 3 runs (14 atoms, spin-polarised): from 19 s (18 k-points, bands at 15 k-points) to 2.5 min (90 k-points, bands at 79 k-points) on 4 vCPUs, summing to 4.8 min.", "Our DFT code, r²SCAN+U+rVV10+SOC single point with band energies (14 atoms, 18 k-points, bands at 15 k-points): 7.6 min on 4 vCPUs (Intel Xeon 6975P-C).", "Our DFT code, r²SCAN+U+rVV10+SOC single point with band energies (14 atoms, 18 k-points, with a search for the band edges over many further k-points): 19 min on 16 vCPUs (AMD EPYC).", "Together these used 7.5 vCPU-hours and 4 s of an H100."]}}